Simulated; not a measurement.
{"formula": "V3W13", "space_group": "Amm2", "property": "electric field gradients and quadrupole couplings", "method": {"name": "r²SCAN", "program": "dft", "known_error": "In our tests on 74 crystals, 83 quadrupole couplings of various elements lay typically 10% from the measured ones, and within 25% four times in five, though small ones can be far off."}, "notes": ["The gradients are for atoms at rest. Vzz is the tensor's principal value of largest size. A coupling is the size of eQVzz/h, for the isotope's tabulated quadrupole moment Q (Stone, IAEA, INDC(NDS)-0833, 2021). A site's number counts its element's sites in the structure's order.", "Spin–orbit coupling is left out, which can move the gradients at and beside W. In our tests it moved some heavy elements' by next to nothing, and Bi's in Bi₂Se₃ by over half."], "caution": "Some of these results are doubtful; see the notes after them.", "structure": {"cell": {"a": 6.273, "b": 8.849, "c": 8.879}, "sites": [["V", "2a", 0, 0, 0], ["V", "4c", 0.2492, 0, 0.2481], ["W", "2a", 0, 0, 0.496], ["W", "2b", 0.5, 0, 0.0015], ["W", "2b", 0.5, 0, 0.497], ["W", "4c", 0.2488, 0, 0.7497], ["W", "4d", 0, 0.2469, 0.2486], ["W", "4e", 0.5, 0.2469, 0.249], ["W", "8f", 0.2486, 0.2484, 0.9988]], "relaxed_in": "r²SCAN", "starting_structure": "a calculated one from the Alexandria database"}, "values": {"sites": {"V1": {"Vzz_1e21_V_per_m2": -0.57, "asymmetry": 0.75, "Vzz_axis": "along b", "isotope": "51V", "quadrupole_coupling_size_MHz": 0.711, "highest_NQR_line_MHz": 0.143}, "V2": {"Vzz_1e21_V_per_m2": 0.62, "asymmetry": 0.45, "Vzz_axis": "along its bonds to V and W", "isotope": "51V", "quadrupole_coupling_size_MHz": 0.774, "highest_NQR_line_MHz": 0.162}, "W1": {"Vzz_1e21_V_per_m2": -3.11, "asymmetry": 0.49}, "W2": {"Vzz_1e21_V_per_m2": 3.19, "asymmetry": 0.52}, "W3": {"Vzz_1e21_V_per_m2": -3.08, "asymmetry": 0.75}, "W4": {"Vzz_1e21_V_per_m2": 3.05, "asymmetry": 0.1}, "W5": {"Vzz_1e21_V_per_m2": -3.77, "asymmetry": 0.46}, "W6": {"Vzz_1e21_V_per_m2": -3.0, "asymmetry": 0.87}, "W7": {"Vzz_1e21_V_per_m2": 3.35, "asymmetry": 0.67}}}, "ground_state": {"method": "r²SCAN", "program": "dft", "energy_above_hull_meV_per_atom": 8, "magnetic_order": "none"}, "notes_on_the_results": {"notes": ["At V2, a coarser mesh of k-points changes the gradient by 7%.", "By Löwdin's projections, V1's d orbitals hold 3.92 electrons, and dxy + dx²−y² − (dxz + dyz)/2 − dz² is 0.00, with z along the axis of Vzz; V2's d orbitals hold 3.93 electrons, and dxy + dx²−y² − (dxz + dyz)/2 − dz² is 0.00, with z along the axis of Vzz. These counts move charge from anions to cations, so they compare only between sites with like neighbours, and to about 0.03 electron. A positive imbalance makes Vzz more positive, but uneven p orbitals, which aren't counted, often outweigh it.", "At W1, W2, W3, W4, W5, W6 and W7, a coarser mesh of k-points may change the gradient by up to a quarter, or by 0.04 × 10²¹ V/m² where it is small.", "We haven't compared a gradient at W1, W2, W3, W4, W5, W6 and W7 with measurement, so the known error doesn't cover it.", "Where the asymmetry is near 1, Vzz's sign and axis say little."]}, "run_times": {"this_property": ["r²SCAN single point with electric field gradients, 2 runs (16 atoms): 24 s (700 k-points) and 29 s (360 k-points) on 16 vCPUs.", "r²SCAN single point (16 atoms, 360 k-points): 23 s on 16 vCPUs (AMD EPYC).", "Together these used 20 vCPU-minutes."]}}